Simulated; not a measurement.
{"formula": "Na2UTe2O10", "space_group": "C2/m", "property": "spin–orbit splittings at the band edges", "method": {"name": "r²SCAN with spin–orbit coupling", "program": "dft", "known_error": "In our tests on 11 semiconductors with no atom heavier than tellurium, r²SCAN's split-off energies were typically 5% under the measured ones (in Carrier and Wei, arXiv:cond-mat/0403409), while its gaps are usually too narrow, and its spin splittings have had only one test against measurement (Sakano et al., arXiv:1205.3005)."}, "notes": ["The bands, and so the gap, were made self-consistent with spin–orbit coupling, with no atom moved.", "The crystal has an inversion, which with time reversal keeps every level twofold, so no band's spins are split.", "Coordinates of k are in the reciprocal axes of the conventional cell.", "The remaining notes are on the crystal's structure and ground state.", "Where empty 5f levels set the gap, that in r²SCAN can be far narrower than a hybrid functional's, and we haven't tested it against measurement.", "With spin–orbit coupling a gap in r²SCAN is usually too narrow, so it needn't be nearer the real one than the gap without."], "structure": {"cell": {"a": 12.559, "b": 3.894, "c": 8.565, "beta": 91.88}, "sites": [["Na", "4i", 0.282, 0, 0.2128], ["U", "2a", 0, 0, 0], ["Te", "4i", 0.4337, 0, 0.6477], ["O", "4i", 0.0486, 0, 0.3109], ["O", "4i", 0.1435, 0, 0.9816], ["O", "4i", 0.2943, 0, 0.693], ["O", "4i", 0.416, 0, 0.422], ["O", "4i", 0.4997, 0, 0.8544]], "relaxed_in": "r²SCAN", "starting_structure": "a calculated one from the Open Quantum Materials Database"}, "values": {"r²SCAN_gap_without_the_coupling_eV": 2.41, "r²SCAN_gap_with_the_coupling_eV": 2.19, "valence_top_at": "near k = (0.13, 0, −0.35)", "conduction_bottom_at": "zone-boundary point k = (1, 0, 0)", "valence_spin_splitting_meV": 0, "valence_spin_splitting_coefficient_α_eV_Å": 0, "conduction_spin_splitting_meV": 0, "conduction_spin_splitting_coefficient_α_eV_Å": 0}, "ground_state": {"method": "r²SCAN", "program": "dft", "energy_above_hull_meV_per_atom": 28, "magnetic_order": "none"}, "notes_on_the_results": {"notes": ["Without the coupling, neither edge is a threefold level that lies clear of the other bands, so no split-off energy is given."]}, "run_times": {"this_property": ["r²SCAN+SOC single point with band energies (15 atoms, 48 k-points, with a search for the band edges over many further k-points): 2.7 min on 16 vCPUs (AMD EPYC)."]}}